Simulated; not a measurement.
{"formula": "Ag2HfTe3", "space_group": "C2/m", "property": "effective masses", "method": {"name": "r²SCAN+rVV10 without spin–orbit coupling or phonons, as the bare bands' conductivity masses, averaged over each edge's carriers at 300 K", "program": "The DFT code and BoltzTraP2 26.3.1", "known_error": "In our tests against HSE06 with spin–orbit coupling, r²SCAN's mean masses were 8% off for the electrons of 12 semiconductors and 13% off for the holes of nine, which were mostly too light."}, "notes": ["A carrier's mass is the harmonic mean over directions.", "The distance to the next band is the least at one k-point, among the states within 0.1 eV of the edge.", "Spin–orbit coupling on its heavy atoms can change the masses markedly.", "Coordinates of k are in the reciprocal axes of the conventional cell.", "The remaining notes are on the crystal's structure and ground state.", "r²SCAN+rVV10 puts Cu's and Ag's filled d levels too high, so such a compound's gap is typically 0.6 to 1.1 eV too narrow, and can close.", "With spin–orbit coupling a gap in r²SCAN+rVV10 is usually too narrow, so it needn't be nearer the real one than the gap without."], "structure": {"cell": {"a": 20.942, "b": 4.199, "c": 7.515, "beta": 92.65}, "sites": [["Ag", "4i", 0.0392, 0, 0.1588], ["Ag", "4i", 0.2924, 0, 0.5482], ["Hf", "4i", 0.353, 0, 0.9353], ["Te", "4i", 0.0976, 0, 0.8335], ["Te", "4i", 0.2426, 0, 0.1958], ["Te", "4i", 0.4217, 0, 0.627]], "relaxed_in": "r²SCAN+rVV10", "starting_structure": "a calculated one, made by putting other elements into a structure from the Materials Project or the Crystallography Open Database and relaxing it with the learned potential PET-OMat"}, "values": {"electron_mass_mₑ": 0.99, "electron_masses_by_direction_mₑ": {"along b": 0.45, "at 14° from [101]": 1.6, "at 31° from c": 6.3}, "electron_density_of_states_mass_mₑ": 2.4, "effective_density_of_conduction_states_at_300_K_per_cm3": 9.4e+19, "conduction_bottom_at": "zone-boundary point k = (0, 0, 0.5)", "distance_to_the_next_conduction_band_eV": 0.22, "hole_mass_mₑ": 0.54, "hole_masses_by_direction_mₑ": {"along b": 0.3, "at 7° from c": 0.62, "at 7° from the normal to the bc plane": 1.5}, "hole_density_of_states_mass_mₑ": 1.3, "effective_density_of_valence_states_at_300_K_per_cm3": 3.5e+19, "valence_top_at": "near k = (0, 0.13, 0)", "distance_to_the_next_valence_band_eV": 0.02}, "ground_state": {"method": "r²SCAN+rVV10", "program": "dft", "energy_above_hull_meV_per_atom": 23, "magnetic_order": "none"}, "run_times": {"this_property": ["r²SCAN+rVV10 single point with band energies, 6 runs (12 atoms, 80 k-points): from 11 s (bands at 51 k-points) to 37 s (bands at 320 k-points) on 16 vCPUs (AMD EPYC), summing to 2.4 min.", "r²SCAN+rVV10 single point with band energies (12 atoms, 80 k-points, bands at 2 k-points): 19 s on 4 vCPUs (AMD EPYC).", "BoltzTraP2, band interpolation and Boltzmann transport (12 atoms, 7 bands, 776 irreducible k-points): 21 s on 4 vCPUs (Intel Xeon).", "Together these used 41 vCPU-minutes."]}}